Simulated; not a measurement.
{"formula": "CrRh9Ir2", "space_group": "P4/mmm", "property": "orbital make-up of the electronic states", "method": {"name": "r²SCAN, with Löwdin's projections of the states", "program": "our DFT code", "known_error": "In our tests on 61 crystals, our DFT code and VASP agreed within 0.05 eV on a centre and 1 point on a share nine times in ten, but another choice of orbitals often changes a share by 10 to 60% of itself, and typically moves a centre by 0.1 eV, or by 0.3 for an early metal's d and 0.7 for a metal's p."}, "notes": ["Our DFT code projects the states on free atoms' orbitals, made orthogonal by Löwdin's method, and our own script averages over energy, so counts and shares are approximate.", "A shell's centre is the mean energy of the middle 80% of its filled states, over all its element's atoms, and its marks are the means around their 10% and 90% points. Its count includes its share of the bonds, so a formally empty shell has one too.", "Energies are from the Fermi level, and states are counted down to −12 eV, or −17 for Cr 3d. A shell may have gaps between its marks, so its centre is a mean and needn't be a level. Weight in a distant band can pull a mark far out, and the centre too.", "Densities of states are of both spins, and are converged to about 5%, except beside narrow peaks and in dips. Those at the Fermi level are averaged over about 0.1 eV, so beside a steep edge they take in its tail.", "The rest of the states lies in shells that aren't named, such as most elements' outer s, or in no orbital, as between the atoms. Most metals' empty p shells aren't projected on, so their neighbours' counts and shares take in part of that weight.", "These states are calculated without spin–orbit coupling, which would split Ir 5d.", "The remaining notes are on the crystal's structure and ground state.", "r²SCAN puts the magnetic metals Cr, Fe and Co too low in energy beside many of their compounds, so one that has been made can seem unstable, most of all where that element is among its competing phases.", "r²SCAN can give a metal moments that are too large, or that the real one lacks, and can choose the wrong order."], "values": {"filled_shells": {"Cr 3d": {"electrons_per_atom": 4.9, "centre_eV": -2.23, "lower_mark_eV": -4.8, "upper_mark_eV": -0.5}, "Rh 4d": {"electrons_per_atom": 8.1, "centre_eV": -3.2, "lower_mark_eV": -5.7, "upper_mark_eV": -0.8}, "Ir 5d": {"electrons_per_atom": 7.8, "centre_eV": -3.52, "lower_mark_eV": -5.9, "upper_mark_eV": -0.7}}, "states_at_the_fermi_level_per_eV_per_atom": 1.04, "mean_states_per_eV_per_atom_in_ranges_from_the_fermi_level": {"−1.5 to 0 eV": 1.2, "−0.3 to 0 eV": 1.04, "0 to 0.3 eV": 1.15, "0 to 1.5 eV": 1.01}, "shares_at_the_fermi_level_percent": {"Rh 4d": 70, "Ir 5d": 18, "Cr 3d": 7, "the rest": 6}, "states_at_the_fermi_level_per_eV_per_atom_of_its_element": {"Cr 3d": 0.88, "Rh 4d": 0.97, "Ir 5d": 1.11}}, "structure": {"cell": {"a": 3.8, "c": 11.424}, "sites": [["Cr", "1a", 0, 0, 0], ["Rh", "1c", 0.5, 0.5, 0], ["Rh", "2e", 0, 0.5, 0.5], ["Rh", "2h", 0.5, 0.5, 0.3324], ["Rh", "4i", 0, 0.5, 0.1655], ["Ir", "2g", 0, 0, 0.3336]], "relaxed_in": "r²SCAN", "starting_structure": "a calculated one from the Alexandria database"}, "ground_state": {"method": "r²SCAN", "program": "our DFT code", "energy_above_hull_meV_per_atom": 22, "magnetic_order": "ferromagnetic"}, "notes_on_the_results": {"notes": ["Within 1.5 eV of the Fermi level the density of states, per eV and atom and averaged over about 0.1 eV, is highest (1.51) at −1.45 eV. Within 1.5 eV of the Fermi level it is lowest (0.35) at the upper end of that range."]}, "run_times": {"this_property": ["Our DFT code, r²SCAN single point with density of states (12 atoms, 243 k-points, 1,734-point k-mesh for the density of states, spin-polarised): 55 s on 16 vCPUs (AMD EPYC)."]}}